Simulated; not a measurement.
{"material": "amorphous Zr₅₁Y₄₉", "nominal_atomic_percent": {"Y": 49.0, "Zr": 51.0}, "how_its_cells_were_made": "The learned potential PET-MAD-S 1.6 cooled 6 melts of about 100 atoms (starting temperature 1800 to 2000 K) at 14 to 16 K/ps, with its pressure corrected to DFT's, to 45% of their starting temperature, and then to 300 K in a few ps. VASP, in r²SCAN at one k-point, without spin, then relaxed each glass's atoms and volume at 0 K. So fast a quench leaves more disorder than a real glass has, and the composition may really crystallise or unmix.", "cell": "Number 5 of 6. One cell's values scatter about the glass's.", "atoms_in_the_cell": {"Y": 48, "Zr": 50}, "structure": {"method": "A learned potential's quench, relaxed in r²SCAN by VASP.", "cubic_cell_side_angstrom": 14.002, "positions_angstrom": {"Y": [[0.79, 3.81, 6.25], [3.99, 5.83, 8.63], [10.3, 11.4, 0.64], [10.48, 4.77, 5.56], [7.15, 6.3, 9.57], [2.51, 0.88, 5.93], [4.91, 13.03, 3.76], [5.6, 9.16, 7.85], [12.63, 11.67, 4.9], [12.78, 10.3, 12.87], [7.89, 13.72, 2.11], [6.45, 2.44, 13.35], [3.21, 10.47, 1.99], [11.25, 8.46, 5.71], [10.73, 5.8, 2.4], [5.75, 2.2, 2.93], [4.98, 13.17, 0.11], [12.54, 3.09, 3.34], [9.18, 2.71, 1.69], [11.85, 13.89, 9.24], [8.39, 5.57, 0.02], [7.48, 4.99, 3.77], [4.05, 4.01, 5.44], [0.97, 4.84, 10.42], [8.85, 8.3, 3.26], [11.38, 13.99, 2.54], [7.49, 12.22, 8.82], [8.99, 3.74, 11.12], [5.71, 7.89, 1.83], [2.1, 10.42, 12.51], [2.66, 6.55, 3.1], [12.64, 0.92, 6.01], [14.0, 11.79, 1.67], [12.98, 6.1, 7.84], [11.42, 3.67, 13.55], [5.96, 1.44, 6.49], [12.87, 13.62, 12.43], [9.56, 0.55, 12.57], [8.72, 1.55, 8.5], [10.1, 11.13, 10.85], [13.52, 6.37, 3.94], [9.06, 1.7, 4.89], [11.44, 7.44, 13.77], [0.35, 5.0, 0.36], [3.03, 6.83, 13.34], [6.1, 10.03, 4.49], [5.22, 6.95, 5.36], [4.89, 4.83, 1.23]], "Zr": [[11.61, 10.89, 7.97], [1.84, 3.24, 2.94], [9.64, 8.46, 8.71], [4.6, 13.98, 8.85], [9.37, 7.75, 11.49], [2.85, 2.74, 0.04], [4.15, 4.24, 11.56], [5.35, 9.56, 13.19], [1.5, 8.07, 9.34], [0.07, 10.94, 9.91], [7.3, 10.8, 1.73], [7.37, 12.72, 5.6], [1.82, 13.68, 13.53], [2.94, 0.58, 2.27], [0.11, 9.48, 7.17], [8.25, 7.09, 6.39], [7.53, 11.66, 12.81], [1.9, 12.03, 4.68], [11.67, 5.73, 10.94], [7.01, 9.44, 10.7], [11.97, 9.24, 2.61], [4.07, 8.48, 10.76], [1.78, 6.93, 6.29], [5.95, 2.95, 9.53], [11.6, 3.02, 7.99], [6.64, 0.14, 11.14], [0.62, 12.58, 7.5], [0.22, 7.57, 12.14], [12.38, 8.5, 9.95], [8.59, 10.19, 6.67], [2.85, 10.83, 8.81], [7.33, 4.29, 7.01], [6.07, 6.76, 12.44], [4.7, 11.79, 11.09], [9.55, 11.29, 3.99], [12.08, 2.66, 10.85], [9.99, 13.01, 6.59], [8.32, 8.79, 0.01], [13.95, 1.73, 0.78], [0.92, 2.04, 11.93], [0.84, 9.12, 3.99], [9.86, 5.4, 8.5], [4.49, 12.04, 6.6], [3.94, 1.2, 11.52], [0.35, 8.32, 1.07], [3.06, 9.52, 5.83], [0.27, 1.87, 8.9], [3.09, 2.76, 8.83], [0.41, 0.44, 3.44], [1.85, 13.45, 10.29]]}}, "density": {"method": "The volume that VASP's r²SCAN gave after the learned potential's quench.", "known_error": "Against 31 measured amorphous metals it was 3% high on average, and its root-mean-square error in a change was 9%.", "g_per_cm3": 5.34}, "resistivity": {"method": "Calculated by the Kubo–Greenwood formula, in r²SCAN without spin, by our plane-wave PAW DFT code, at 500 eV on a shifted 3×3×3 mesh. The formula's delta function is broadened to a half-width of 0.1 eV at 1/e of its height. The conductivity is averaged over the axes. The structure is VASP's relaxed one, with no thermal motion, so the temperature enters only by the Fermi function. Spin–orbit coupling, localisation beyond the cell, and a real sample's impurities, voids and surfaces are left out.", "known_error": "It narrowly missed our bar on 93 measured amorphous metals with under 40% of Mn, Fe and Co. It was about 10% low on average, and the root-mean-square error of the logarithm was 26% (32% among films), against 53% for one constant. By a split made afterwards, the 71 that are based on transition metals give 21% against 28%, with 83% of clearly different pairs in the right order, where our bar is 85%. All ten that measure over 300 µΩ cm came out at 0.4 to 0.7 of that. Only one of the 93 held nitrogen, and none was a boride or phosphide of an early transition metal.", "cautions": ["Some of these results are doubtful; see the notes after them."], "at_300_k_microohm_cm": 202.0, "at_other_broadenings_microohm_cm": {"0.05 eV": 206.0, "0.2 eV": 192.0, "0.4 eV": 184.0}, "notes_on_the_results": {"cautions": ["In this cell, the program found no broadening at which the conductivity is level at 300 K.", "The ten checked alloys that were calculated at over 200 µΩ cm came out at 0.5 to 1.4 of their measured values, and mostly too low."]}}, "density_of_states": {"method": "Our sums over the same levels, in r²SCAN without spin, by our plane-wave PAW DFT code, each broadened by exp(−x²/s²) with s = 0.15 eV, and counting both spins.", "known_error": "It wasn't checked against measurements. A measured Sommerfeld coefficient is larger than the bare one, by the electrons' coupling to vibrations and spins.", "at_the_fermi_level_per_ev_and_atom": 1.2}, "run_times": ["r²SCAN ground state and Kubo–Greenwood sums in our DFT code (98 atoms): 525 s on 16 vCPUs (AMD EPYC)."]}